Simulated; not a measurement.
{"formula": "Ba3Gd4O9", "space_group": "R32", "property": "surface energy and band edges", "of": {"face": "(0 1 -1 2)", "termination": "half a plane of BaO, with O at 0.62 Å beneath it as cut"}, "method": {"name": "r²SCAN on a slab", "program": "dft"}, "notes": ["The cut leaves half of one plane on each side, and a face that ends in a whole plane can have very different values.", "The slab is bare and stoichiometric. A learned potential (PET-OMat, with Tb for Gd) chose its cut and starting positions, from which r²SCAN relaxed it, with its middle held.", "The remaining notes are on the crystal's structure and ground state.", "The gap in r²SCAN is typically 20 to 30% too narrow, by our tests.", "r²SCAN can choose the wrong magnetic order, or give one to a crystal that really has none."], "caution": "Some of these results are doubtful; see the notes after them.", "values": {"surface_energy_J_per_m2": null, "ionisation_energy_eV": null, "electron_affinity_eV": null}, "structure": {"cell": {"a": 6.166, "c": 25.814}, "sites": [["Ba", "3a", 0, 0, 0], ["Ba", "6c", 0, 0, 0.4163], ["Gd", "6c", 0, 0, 0.1557], ["Gd", "6c", 0, 0, 0.2818], ["O", "9d", 0.4266, 0, 0], ["O", "18f", 0.0134, 0.5805, 0.4438]], "relaxed_in": "r²SCAN", "starting_structure": "a calculated one, made by putting other elements into a structure from the Materials Project or the Crystallography Open Database and relaxing it with the learned potential PET-OMat", "slab": {"atoms": 160, "thickness_A": 24.7, "surface_cell": {"a": 6.17, "b": 18.62, "gamma": 90.0}}}, "ground_state": {"method": "r²SCAN", "program": "dft", "energy_above_hull_meV_per_atom": 33, "magnetic_order": "antiferromagnetic", "kind_of_order_is_decided_in_this_method": false}, "notes_on_the_results": {"notes": ["More than 3.5 Å below the face, neighbouring atoms move 0.8 Å against each other as the slab relaxes, so it may no longer be a piece of this crystal. So its figures are unreliable, and none is given as a value.", "The cut breaks 7.0 Ba–O (2.63 to 2.82 Å) and 5.2 Gd–O (2.24 to 2.27 Å) bonds per nm², besides 5.2 Ba–O (3.43 Å) contacts, for the two new faces together.", "The remaining notes are on the crystal's structure and ground state.", "The magnetic order is undecided, since the lowest states are too close to rank with confidence.", "The gap depends on the order: in r²SCAN and on the same k-points, another state, with a net moment of 14.0 μB per formula unit, has a gap that is 0.19 eV narrower."], "on_the_method": {"known_error": "None applies, since it gives no value."}}, "run_times": {"this_property": ["The learned potential PET-OMat, first guess at the structure, which DFT may not use (16 atoms): 7 s on 4 vCPUs (Intel Xeon).", "The learned potential PET-OMat, screening and relaxations of candidate slabs, 3 runs (at most 96 atoms): from 80 s (1 face) to 4.9 min (14 faces) on 16 vCPUs, summing to 8.2 min.", "r²SCAN single point, 9 runs (spin-polarised, cell with vacuum): from 20 s (32 atoms, 16 k-points) to 12 min (96 atoms, 8 k-points) on 16 vCPUs (AMD EPYC), summing to 28 min.", "r²SCAN single point, 5 runs (spin-polarised): from 37 s (32 atoms, 4 k-points, cell with vacuum) to 1.8 min (32 atoms, 40 k-points) on 4 vCPUs (AMD EPYC), summing to 5.2 min.", "r²SCAN relaxation in a fixed cell, 2 runs (spin-polarised, cell with vacuum): 7 s (48 atoms, 6 k-points, 6 steps) and 9 s (96 atoms, 3 k-points, 5 steps) on one H100 GPU.", "r²SCAN relaxation in a fixed cell, 5 runs (spin-polarised, cell with vacuum): from 34 s (32 atoms, 9 k-points, 6 steps) to 11 min (160 atoms, 3 k-points, 9 steps) on 16 vCPUs (AMD EPYC), summing to 16 min.", "r²SCAN single point with band energies, 3 runs (spin-polarised, cell with vacuum): from 57 s (48 atoms, 16 k-points, bands at 8 k-points) to 19 min (160 atoms, 8 k-points, bands at 11 k-points) on 16 vCPUs (AMD EPYC), summing to 22 min.", "r²SCAN single point with band energies, 2 runs (16 atoms, bands at 1 k-point, spin-polarised): 15 s (25 k-points) and 23 s (36 k-points) on 4 vCPUs (AMD EPYC).", "HSE06 single point with band energies (16 atoms, 25 k-points, bands at 3 k-points, spin-polarised): 67 s on 16 vCPUs (AMD EPYC).", "HSE06 single point, 2 runs (32 atoms, 4 k-points, spin-polarised, cell with vacuum): 58 to 83 s each on 16 vCPUs (AMD EPYC).", "Together these used 21 vCPU-hours and 16 s of an H100.", "These runs were for 4 cuts of its faces together."]}}